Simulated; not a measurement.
{"formula": "YMnGe", "space_group": "Pnma", "property": "a calculation that gave no result", "of": {"calculation": "magnetocrystalline anisotropy", "settings": {"functional": "r2SCAN", "self-consistent": false}}, "method": {"name": "magnetocrystalline anisotropy, for the crystal as relaxed in r²SCAN", "program": "dft"}, "notes": ["The remaining notes are on the crystal's structure and ground state.", "A real form can lie above another if it is made at high pressure or temperature. DFT can also misrank two forms, as r²SCAN puts rutile above anatase, and hcp Co above bcc.", "A non-collinear magnetic order, of which none was calculated, may be lower.", "r²SCAN can give a metal moments that are too large, or that the real one lacks, and can choose the wrong order.", "r²SCAN's large moments on Mn made several metals' volumes over 5% too large in our tests."], "caution": "The crystal's structure or ground state is in some doubt; see the notes after the results.", "structure": {"cell": {"a": 7.102, "b": 4.136, "c": 8.177}, "sites": [["Y", "4c", 0.0235, 0.25, 0.1753], ["Mn", "4c", 0.1389, 0.25, 0.5582], ["Ge", "4c", 0.2742, 0.25, 0.8797]], "relaxed_in": "r²SCAN", "starting_structure": "a measured one from the Crystallography Open Database"}, "ground_state": {"method": "r²SCAN", "program": "dft", "energy_above_hull_meV_per_atom": 12, "magnetic_order": "antiferromagnetic"}, "notes_on_the_results": {"notes": ["The anisotropy is not settled, since the spins' response to spin–orbit coupling comes out unstable. An unstable response may be the method's fault, or the calculated collinear order may be no minimum.", "The remaining notes are on the crystal's structure and ground state.", "The crystal lies 12 meV per atom above another structure of this formula, one built by analogy with a form of YMnSi, in space group P4/nmm.", "In its magnetic order, a distortion strains the crystal by up to 0.3% and shifts atoms by up to 0.01 Å, which is averaged out in the structure that is given."]}, "run_times": {"this_calculation": ["r²SCAN single point with force-theorem magnetic anisotropy, stopped by an error, 3 runs (24 atoms, 108 k-points, spin-polarised): 2.5 to 5.0 min each on 16 vCPUs (AMD EPYC), summing to 10 min."]}}